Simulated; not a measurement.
{"formula": "Mg4IrIn", "space_group": "C2/c", "property": "orbital make-up of the electronic states", "method": {"name": "r²SCAN, with Löwdin's projections of the states", "program": "our DFT code", "known_error": "In our tests on 61 crystals, our DFT code and VASP agreed within 0.05 eV on a centre and 1 point on a share nine times in ten, but another choice of orbitals often changes a share by 10 to 60% of itself, and typically moves a centre by 0.1 eV, or by 0.3 for an early metal's d and 0.7 for a metal's p."}, "notes": ["Our DFT code projects the states on free atoms' orbitals, made orthogonal by Löwdin's method, and our own script averages over energy, so counts and shares are approximate.", "A shell's centre is the mean energy of the middle 80% of its filled states, over all its element's atoms, and its marks are the means around their 10% and 90% points. Its count includes its share of the bonds, so a formally empty shell has one too.", "Energies are from the Fermi level, and states are counted down to −12 eV, or −17 for In 5s and In 5p. A shell may have gaps between its marks, so its centre is a mean and needn't be a level. Weight in a distant band can pull a mark far out, and the centre too.", "Densities of states are of both spins, and are converged to about 5%, except beside narrow peaks and in dips. Those at the Fermi level are averaged over about 0.1 eV, so beside a steep edge they take in its tail.", "These states are calculated without spin–orbit coupling, which would split In 5p and Ir 5d.", "The remaining notes are on the crystal's structure and ground state.", "r²SCAN can give a metal moments that are too large, or that the real one lacks, and can choose the wrong order."], "caution": "Some of these results are doubtful; see the notes after them.", "structure": {"cell": {"a": 8.149, "b": 12.458, "c": 5.348, "beta": 109.53}, "sites": [["Mg", "8f", 0.1144, 0.1722, 0.0606], ["Mg", "8f", 0.2175, 0.4237, 0.354], ["Ir", "4e", 0, 0.0021, 0.25], ["In", "4e", 0, 0.6288, 0.25]], "relaxed_in": "r²SCAN", "starting_structure": "a calculated one from the Alexandria database"}, "values": {"filled_shells": {"Ir 5d": {"electrons_per_atom": 8.6, "centre_eV": -2.74, "lower_mark_eV": -4.3, "upper_mark_eV": -0.9}, "In 5s": {"electrons_per_atom": 1.7, "centre_eV": -5.63, "lower_mark_eV": -7.6, "upper_mark_eV": -2.2}, "In 5p": {"electrons_per_atom": 3.6, "centre_eV": -2.29, "lower_mark_eV": -4.8, "upper_mark_eV": -0.5}}, "states_at_the_fermi_level_per_eV_per_atom": 0.35, "mean_states_per_eV_per_atom_in_ranges_from_the_fermi_level": {"−1.5 to 0 eV": 0.48, "−0.3 to 0 eV": 0.35, "0 to 0.3 eV": 0.39, "0 to 1.5 eV": 0.4}, "shares_at_the_fermi_level_percent": {"In 5p": 29, "Ir 5d": 22, "In 5s": 2, "the rest": 47}, "states_at_the_fermi_level_per_eV_per_atom_of_its_element": {"Ir 5d": 0.46, "In 5s": 0.048, "In 5p": 0.6}}, "ground_state": {"method": "r²SCAN", "program": "our DFT code", "energy_above_hull_meV_per_atom": 70, "magnetic_order": "antiferromagnetic"}, "notes_on_the_results": {"notes": ["Within 1.5 eV of the Fermi level the density of states, per eV and atom and averaged over about 0.1 eV, is highest (0.57) at −0.70 eV. Within 1.5 eV of the Fermi level it is lowest (0.30) at +1.45 eV.", "The rest of the states lies in shells that aren't named, such as most elements' outer s, or in no orbital, as between the atoms. At the Fermi level it is so large that the named shells are a poor description. Most metals' empty p shells aren't projected on, so their neighbours' counts and shares take in part of that weight.", "The remaining notes are on the crystal's structure and ground state.", "Spin–orbit coupling takes the ground state's density of states at the Fermi level from 0.35 to 0.42 per eV per atom.", "The moments vanish in a run with spin–orbit coupling, so the magnetic order that is given may exist only without it."]}, "run_times": {"this_property": ["Our DFT code, r²SCAN single point with density of states (24 atoms, 105 k-points, 585-point k-mesh for the density of states, spin-polarised): 9.6 min on 16 vCPUs (Intel Xeon)."]}}